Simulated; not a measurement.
{"formula": "Ca2Pt3As", "space_group": "R-3m", "property": "optical response and colour of a metal", "method": {"name": "r²SCAN", "program": "dft", "known_error": "In our tests on 21 metals, its reflectance near 633 nm missed the measured one by 4 percentage points in the median, but by 19 to 28 in copper, TiN and AuAl₂, and in an earlier test by 38 in VN."}, "notes": ["The spectrum is that of independent particles, without local fields or spin–orbit coupling. The free electrons' damping isn't calculated, but taken as 0.1 eV. The transitions between bands are smeared by 0.1 eV, and their lifetimes, which would smooth peaks and dips, are left out.", "A reflectance is a flat surface's at normal incidence, and the colour is that of its mirror reflection in daylight. They and ε are means over polarisations. The film is free-standing and has that mean ε, and the sunlight is AM1.5G. The sphere is far smaller than the wavelength, and a value for a range is a mean over photon energy.", "The lowest plasmon is taken as the first energy at which ε₁ rises through zero with an ε₂ under 2, or under 5 if that zero is sharp. The strongest peak of energy loss can lie far higher. Over 8 eV ε₁ often grazes zero, so the plasmon can be many eV wide, and another zero could have counted. Its energy hasn't been tested against measurement."], "structure": {"cell": {"a": 5.547, "c": 12.56}, "sites": [["Ca", "6c", 0, 0, 0.3753], ["Pt", "9d", 0.5, 0, 0.5], ["As", "3a", 0, 0, 0]], "relaxed_in": "r²SCAN", "starting_structure": "a calculated one from the Alexandria database"}, "values": {"unscreened_plasma_energy_of_free_electrons_eV": 5.35, "least_unscreened_plasma_energy_over_polarisations_eV": 4.25, "polarisation_of_plasmon_and_onset": "along c", "lowest_plasmon_eV": 12.18, "interband_onset_eV": null, "reflectance_percent": {"450 nm": 59, "550 nm": 63, "633 nm": 64, "650 nm": 64}, "permittivity_at_633_nm": {"ε1": -7.7, "ε2": 13}, "interband_ε2": {"0.5 eV": 103, "0.75 eV": 69, "1 eV": 44, "1.25 eV": 23, "1.5 eV": 15, "2 eV": 12, "3 eV": 9.0, "5 eV": 4.9}, "plasmonic_quality_−ε1/ε2_at_633_nm": 0.59, "colour_CIELAB": {"L*": 83, "a*": -1, "b*": 4, "C*": 4}, "sunlight_absorbed_by_an_opaque_piece_percent": 32, "daylight_through_a_10_nm_film_percent": 33, "width_of_hyperbolic_range_eV": 0.0, "absorption_of_a_small_sphere_in_water_um2_per_um3": {"400 to 700 nm": 21, "700 to 1350 nm": 4.8}, "mean_interband_ε2_from_800_to_2500_nm": 47}, "ground_state": {"method": "r²SCAN", "program": "dft", "energy_above_hull_meV_per_atom": 116, "magnetic_order": "none"}, "notes_on_the_results": {"notes": ["The free electrons' plasma energy is 5.35 eV (4.3 across c and 7.0 along c). The plasmon is given for light polarised along c, where the crystal conducts best. That polarisation's ε₁ first rises through zero at 4.21 eV, but with an ε₂ of 5.1 that is too damped to count as a plasmon. The lowest zero that is sharp, or has little loss, is the plasmon at 12.18 eV.", "Up to 8 eV, the mean ε₂ of the transitions between bands has a local peak of 6.9 at 5.8 eV. For light polarised along c, the ε₂ of the transitions between bands is already over 1 at 0.3 eV, the lowest energy that is looked at, so no onset is given. A clear window, in which it stays under 1 just above the plasmon, is looked for only where the plasmon lies under 5 eV.", "At 633 nm, by axis, ε is −0.74 + 16i across c and −22 + 6.2i along c. Depending on the polarisation, it reflects 51% across c and 89% along c, a contrast of 38 points.", "Between 0.5 and 5 eV, a small sphere of it in water absorbs with its most prominent peak at 4.76 eV, where its cross-section for each volume is 65 μm² per μm³ and ε is 0.24 + 4.8i for the polarisation that absorbs most. The sphere's plasmon needs ε₁ near −3.5 and a small ε₂.", "From 6.66 eV to 7.54 eV, ε₁ is negative for one polarisation and positive for another, and that is the widest of several such stretches. But to count as hyperbolic it has to be larger in size than ε₂ in both, and no such range is 0.05 eV wide. Within that stretch it comes nearest at 7.08 eV, where ε is 0.91 + 5.4i across c and −1.0 + 6.1i along c."]}, "run_times": {"this_property": ["r²SCAN single point with independent-particle optics (6 atoms, 8×8×8 k-mesh, 104 bands, k·p interpolation between the k-points): 2.1 min on 4 vCPUs (Intel Xeon)."]}}